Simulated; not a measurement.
{"formula": "C8H4Br2O2", "space_group": "C2/c", "property": "relaxed structure and formation energy", "method": {"name": "r²SCAN+rVV10", "program": "dft", "known_error": "On molecular and organic crystals with hydrogen in our tests, none with a Hubbard U, it put 14 formation energies 0.1 eV per atom below their measured enthalpies, and made volumes 5% too small, on average. Its competing phases and elements may have used any of our builds. Put on one zero, their energies agreed within 0.13 meV per atom in nine of ten, but about one magnetic run in fifty ended in another state."}, "notes": ["The hull is built from a list of measured and predicted phases of these elements, in the same method. Most of those were relaxed by a learned potential and then loosely by DFT, which in a few left the potential's cell as it was.", "The formation energy leaves out zero-point energy, which matters with so much hydrogen.", "The cohesive energy is relative to free atoms, and not to free molecules.", "An organic compound can lie far above the hull and still keep, since its bonds change only over high barriers.", "The groups are judged by their atoms' distances, and leave out bonds to metals.", "A label such as C1 counts that element's sites, in the structure's order.", "The formation energy is relative to graphite, H₂ molecules, O₂ molecules and solid Br₂.", "Our list of phases has no other structure of this formula, so none was compared.", "In a crystal of molecules, the gap in r²SCAN+rVV10 was typically 35 to 45% narrower than by G₀W₀ in our tests."], "structure": {"cell": {"a": 17.2, "b": 3.794, "c": 13.747, "beta": 115.36}, "sites": [["C", "8f", 0.009, 0.223, 0.3897], ["C", "8f", 0.0283, 0.3187, 0.307], ["C", "8f", 0.1165, 0.4304, 0.3587], ["C", "8f", 0.1436, 0.3963, 0.4665], ["H", "8f", 0.0482, 0.1177, 0.1075], ["H", "8f", 0.2031, 0.4525, 0.5353], ["O", "8f", 0.0779, 0.2686, 0.4862], ["Br", "8f", 0.1825, 0.3945, 0.7909]], "relaxed_in": "r²SCAN+rVV10", "before_relaxation": {"source": "a measured one from the Crystallography Open Database", "space_group": "C2/c", "cell": {"a": 17.33, "b": 3.9, "c": 13.887, "beta": 114.95}, "sites": [["C", "8f", 0.0078, 0.2233, 0.3871], ["C", "8f", 0.0278, 0.3199, 0.3069], ["C", "8f", 0.1148, 0.4309, 0.3585], ["C", "8f", 0.1406, 0.3951, 0.464], ["H", "8f", 0.041, 0.132, 0.114], ["H", "8f", 0.192, 0.463, 0.53], ["O", "8f", 0.0753, 0.2654, 0.4836], ["Br", "8f", 0.1817, 0.3964, 0.7932]]}}, "values": {"formation_energy_eV_per_atom": -0.047, "energy_above_hull_meV_per_atom": 384, "cohesive_energy_eV_per_atom": 5.03, "band_gap_eV": 3.75, "gap_is_direct": false, "least_direct_gap_eV": 3.83, "density_g_per_cm3": 2.39, "volume_Å3_per_atom": 12.67, "magnetic_order": "none", "covalent_groups_of_non_metals_per_formula_unit": {"C8H4Br2O2": 1}, "dimensions_of_bonding": 0, "is_polar": false, "nearest_neighbours_Å": {"C–H": 1.08, "C–C": 1.36, "C–O": 1.36, "C–Br": 1.87}, "neighbours": {"C1 and C4": "1 H at 1.08 Å, 1 O at 1.36 Å and 1 C at 1.36 Å (O–C–C 109 to 111°)", "C2": "3 C (1 at 1.36, 1 at 1.44 and 1 at 1.45 Å)", "C3": "2 C at 1.36 and 1.44 Å (108° apart) and 1 Br at 1.87 Å", "H1 and H2": "1 C at 1.08 Å", "O": "2 C at 1.36 Å (108° apart)", "Br": "1 C at 1.87 Å"}, "lowest_mixture_of_other_formulas": [{"formula": "C", "share_of_atoms": 0.479}, {"formula": "(H3O)Br", "space_group": "R3m", "share_of_atoms": 0.417, "formation_energy_eV_per_atom": -0.827, "structure_is_from": "the Materials Project"}, {"formula": "CO2", "space_group": "Pa-3", "share_of_atoms": 0.062, "formation_energy_eV_per_atom": -1.384, "structure_is_from": "the Materials Project"}, {"formula": "Br2", "share_of_atoms": 0.042}], "energy_above_that_mixture_meV_per_atom": 384}, "measured": ["Measured at 200 K: a = 17.330 Å, b = 3.900 Å, c = 13.887 Å and β = 114.95° (Fallon et al., Chemical Science, 2012; COD 1515149). The relaxed volume is 4.7% smaller. In the measured cell, the relaxed fractional coordinates put every atom but H within 0.05 Å of its measured place, and every H within 0.20 Å. A measured place of H is often rough, above all where it was found with X-rays, which hardly see H and put it too near the atom that it is bonded to.", "Measured: volume 13.29 Å³/atom (200 K, diffraction)."], "notes_on_the_results": {"notes": ["DFT reaches this structure both by itself and after a learned potential has taken the relaxation's first steps. No distortion of lower symmetry was looked for, except any that an order of spins or orbitals brings, so the crystal may be unstable against one.", "The strongest bonds, judged by their lengths, form separate C₈H₄O₂Br₂ groups, and the shortest contact between those is H–O at 2.43 Å. Between atoms other than H it is C–O at 3.29 Å.", "No moments survive from a start with parallel spins.", "The band gap is indirect, from the zone-boundary point k = (1, 0, 0) to the zone-boundary point k = (0.5, 0.5, 0). The least direct gap lies at the zone-boundary point k = (1, 0, 0). Here k is in the reciprocal axes of the conventional cell."]}, "run_times": {"relaxation_and_ground_state": ["The learned potential PET-MAD, first guess at the structure, which DFT may not use (32 atoms): 22 s on 4 vCPUs (AMD EPYC).", "r²SCAN+rVV10 single point, 2 runs (32 atoms, 36 k-points, spin-polarised): 9 to 11 s each on 16 vCPUs (AMD EPYC).", "r²SCAN+rVV10 relaxation, 4 runs (32 atoms): from 10 s (24 k-points, 6 steps) to 13 s (120 k-points, 2 steps) on 16 vCPUs (AMD EPYC), summing to 48 s.", "r²SCAN+rVV10 single point with band energies, 2 runs (32 atoms, 36 k-points): 6 s (bands at 12 k-points) and 10 s (bands at 63 k-points) on 16 vCPUs (AMD EPYC).", "Together these used 24 vCPU-minutes."]}}